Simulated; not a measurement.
{"formula": "K2Li2SnTe4", "space_group": "Fmm2", "property": "electric field gradients and quadrupole couplings", "method": {"name": "r²SCAN+rVV10", "program": "dft", "known_error": "In our tests on 74 crystals, 83 quadrupole couplings of various elements lay typically 10% from the measured ones, and within 25% four times in five, though small ones can be far off."}, "notes": ["The gradients are for atoms at rest. Vzz is the tensor's principal value of largest size. A coupling is the size of eQVzz/h, for the isotope's tabulated quadrupole moment Q (Stone, IAEA, INDC(NDS)-0833, 2021). A site's number counts its element's sites in the structure's order.", "Spin–orbit coupling is left out, which can move the gradients at and beside Sn and Te. In our tests it moved some heavy elements' by next to nothing, and Bi's in Bi₂Se₃ by over half.", "The remaining notes are on the crystal's structure and ground state.", "The gap in r²SCAN+rVV10 is typically 20 to 30% too narrow, by our tests.", "With spin–orbit coupling a gap in r²SCAN+rVV10 is usually too narrow, so it needn't be nearer the real one than the gap without."], "structure": {"cell": {"a": 12.287, "b": 12.283, "c": 7.443}, "sites": [["K", "8b", 0.25, 0.25, 0], ["Li", "8d", 0.116, 0, 0.1035], ["Sn", "4a", 0, 0, 0.519], ["Te", "8c", 0, 0.1711, 0.274], ["Te", "8d", 0.177, 0, 0.7474]], "relaxed_in": "r²SCAN+rVV10", "starting_structure": "a calculated one, made by putting other elements into a structure from the Materials Project or the Crystallography Open Database and relaxing it with the learned potential PET-OMat"}, "values": {"sites": {"K": {"Vzz_1e21_V_per_m2": 1.34, "asymmetry": 0.4, "isotope": "39K", "quadrupole_coupling_size_MHz": 1.95, "highest_NQR_line_MHz": 0.999}, "Li": {"Vzz_1e21_V_per_m2": -0.037, "asymmetry": 0.77, "Vzz_axis": "at 24° to its shortest bond (to Te)", "isotope": "7Li", "quadrupole_coupling_size_MHz": 0.036, "highest_NQR_line_MHz": 0.02}, "Sn": {"Vzz_1e21_V_per_m2": -1.85, "asymmetry": 0.05}, "Te1": {"Vzz_1e21_V_per_m2": 51.3, "asymmetry": 0.04}, "Te2": {"Vzz_1e21_V_per_m2": 52.0, "asymmetry": 0.07}}}, "ground_state": {"method": "r²SCAN+rVV10", "program": "dft", "energy_above_hull_meV_per_atom": 7, "magnetic_order": "none"}, "run_times": {"this_property": ["r²SCAN+rVV10 single point with electric field gradients (9 atoms, 144 k-points): 38 s on 4 vCPUs (Intel Xeon)."]}}